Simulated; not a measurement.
{"formula": "SrGeO4H2", "space_group": "I-42d", "property": "spin–orbit splittings at the band edges", "method": {"name": "r²SCAN with spin–orbit coupling", "program": "dft", "known_error": "In our tests on 11 semiconductors with no atom heavier than tellurium, r²SCAN's split-off energies were typically 5% under the measured ones (in Carrier and Wei, arXiv:cond-mat/0403409), while its gaps are usually too narrow, and its spin splittings have had only one test against measurement (Sakano et al., arXiv:1205.3005)."}, "notes": ["The bands, and so the gap, were made self-consistent with spin–orbit coupling, with no atom moved.", "Coordinates of k are in the reciprocal axes of the conventional cell.", "The remaining notes are on the crystal's structure and ground state.", "A real form can lie above another if it is made at high pressure or temperature. DFT can also misrank two forms, as r²SCAN puts rutile above anatase, and hcp Co above bcc.", "The gap in r²SCAN is typically 20 to 30% too narrow, by our tests."], "caution": "The crystal's structure or ground state is in some doubt; see the notes after the results.", "values": {"r²SCAN_gap_without_the_coupling_eV": 4.98, "r²SCAN_gap_with_the_coupling_eV": 4.98, "valence_top_at": "near k = (0.42, 0, 0)", "conduction_bottom_at": "Γ", "valence_spin_splitting_meV": 9, "conduction_spin_splitting_meV": 0, "conduction_spin_splitting_coefficient_α_eV_Å": "under 0.05"}, "structure": {"cell": {"a": 7.329, "c": 6.723}, "sites": [["Sr", "4a", 0, 0, 0], ["Ge", "4b", 0, 0, 0.5], ["O", "16e", 0.0871, 0.172, 0.3438], ["H", "8d", 0.6747, 0.25, 0.125]], "relaxed_in": "r²SCAN", "starting_structure": "a calculated one from the Materials Project"}, "ground_state": {"method": "r²SCAN", "program": "dft", "energy_above_hull_meV_per_atom": 16, "magnetic_order": "none"}, "notes_on_the_results": {"notes": ["Without the coupling, neither edge is a threefold level that lies clear of the other bands, so no split-off energy is given.", "Spins at the valence edge: the band's two branches lie 9.1 meV apart. The edge is a valley away from the k-points at which time reversal makes them meet, so it has no linear coefficient.", "Spins at the conduction edge: the band's two branches lie within 1 meV of each other. Near Γ they have no splitting that is linear in k, or one with a coefficient under 0.05 eV Å.", "The remaining notes are on the crystal's structure and ground state.", "The crystal lies 16 meV per atom above another structure of this formula, one from our own calculations in space group Cc."]}, "run_times": {"this_property": ["r²SCAN+SOC single point with band energies (16 atoms, 4×4×4 k-mesh, with a search for the band edges over many further k-points): 23 s on 16 vCPUs (AMD EPYC)."]}}